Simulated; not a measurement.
{"formula": "CdZn3S4", "space_group": "P-43m", "property": "orbital make-up of the electronic states", "method": {"name": "r²SCAN, with Löwdin's projections of the states", "program": "our DFT code", "known_error": "In our tests on 61 crystals, our DFT code and VASP agreed within 0.05 eV on a centre and 1 point on a share nine times in ten, but another choice of orbitals often changes a share by 10 to 60% of itself, and typically moves a centre by 0.1 eV, or by 0.3 for an early metal's d and 0.7 for a metal's p."}, "notes": ["Our DFT code projects the states on free atoms' orbitals, made orthogonal by Löwdin's method, and our own script averages over energy, so counts and shares are approximate.", "A shell's centre is the mean energy of the middle 80% of its filled states, over all its element's atoms, and its marks are the means around their 10% and 90% points. Its count includes its share of the bonds, so a formally empty shell has one too.", "In our tests against measurement (in arXiv:1505.05245 and arXiv:2007.11150), r²SCAN put the d states of Zn and Cd 1.6 to 3.2 eV too high.", "Energies are from the valence-band top, and states are counted down to −17 eV. A shell may have gaps between its marks, so its centre is a mean and needn't be a level. Weight in a distant band can pull a mark far out, and the centre too.", "The shares of the highest filled and the lowest empty state are means over any states that are degenerate with them. Those within 0.3 eV can differ, since a flatter band nearby can outweigh that state.", "The remaining notes are on the crystal's structure and ground state.", "The gap in r²SCAN is typically 20 to 30% too narrow, by our tests."], "caution": "Some of these results are doubtful; see the notes after them.", "structure": {"cell": {"a": 5.511}, "sites": [["Cd", "1a", 0, 0, 0], ["Zn", "3c", 0, 0.5, 0.5], ["S", "4e", 0.2625, 0.2625, 0.2625]], "relaxed_in": "r²SCAN", "starting_structure": "a calculated one from the Materials Project"}, "values": {"filled_shells": {"Cd 4d": {"electrons_per_atom": 10.0, "centre_eV": -7.67, "lower_mark_eV": -7.8, "upper_mark_eV": -7.0}, "Zn 3d": {"electrons_per_atom": 10.0, "centre_eV": -6.08, "lower_mark_eV": -6.3, "upper_mark_eV": -5.3}, "S 3p": {"electrons_per_atom": 5.2, "centre_eV": -2.41, "lower_mark_eV": -5.4, "upper_mark_eV": -0.7}}, "shares_within_0.3_eV_of_the_valence_band_top_percent": {"S 3p": 89, "Zn 3d": 7, "Cd 4d": 2, "the rest": 2}, "shares_within_0.3_eV_of_the_conduction_band_bottom_percent": {"S 3p": 6, "the rest": 94}, "shares_of_the_highest_filled_state_percent": {"S 3p": 89, "Zn 3d": 7, "Cd 4d": 2, "the rest": 2}, "shares_of_the_lowest_empty_state_percent": {"the rest": 100}}, "ground_state": {"method": "r²SCAN", "program": "our DFT code", "energy_above_hull_meV_per_atom": 18, "magnetic_order": "none"}, "notes_on_the_results": {"notes": ["The rest of the states lies in shells that aren't named, such as most elements' outer s, or in no orbital, as between the atoms. At the conduction-band bottom it is so large that the named shells are a poor description. Most metals' empty p shells aren't projected on, so their neighbours' counts and shares take in part of that weight."]}, "run_times": {"this_property": ["Our DFT code, r²SCAN single point with density of states (8 atoms, 5×5×5 k-mesh, 10×10×10 k-mesh for the density of states): 15 s on 4 vCPUs (AMD EPYC)."]}}